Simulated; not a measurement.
{"formula": "Y2RhPd", "space_group": "Pmc2_1", "property": "relaxed structure and formation energy", "method": {"name": "r²SCAN", "program": "dft", "known_error": "On alloys and other crystals with few anions or none in our tests, it missed measured formation enthalpies by 0.05 eV per atom and volumes by 1.5% on average. Its competing phases and elements may have used any of our builds. Put on one zero, their energies agreed within 0.13 meV per atom in nine of ten, but about one magnetic run in fifty ended in another state."}, "notes": ["A learned potential took the relaxation's first steps, and DFT finished it. No distortion of lower symmetry was looked for, except any that an order of spins or orbitals brings, so the crystal may be unstable against one.", "The hull is built from a list of measured and predicted phases of these elements, in the same method. Most of those were relaxed by a learned potential and then loosely by DFT, which in a few left the potential's cell as it was.", "In our tests the cohesive energies of 22 transition metals missed by 0.4 eV per atom on average, and a compound carries its elements' errors in proportion.", "The states at the Fermi level are averaged over about 0.1 eV.", "A label such as Y1 counts that element's sites, in the structure's order.", "The formation energy is relative to hcp Y (ferromagnetic in r²SCAN, unlike the real metal; the moments lower that metal by about 40 meV per Y atom), fcc Rh and fcc Pd (ferromagnetic in r²SCAN, unlike the real metal; the moments lower that metal by about 10 meV per Pd atom)."], "values": {"formation_energy_eV_per_atom": -0.878, "energy_above_hull_meV_per_atom": 20, "cohesive_energy_eV_per_atom": 5.32, "band_gap_eV": 0.0, "states_at_fermi_level_per_eV_per_atom": 0.58, "unenhanced_sommerfeld_coefficient_mJ_per_K2_per_mol_of_atoms": 1.36, "density_g_per_cm3": 7.43, "volume_Å3_per_atom": 21.64, "magnetic_order": "none", "dimensions_of_bonding": 3, "is_polar": true, "nearest_neighbours_Å": {"Y–Rh": 2.81, "Rh–Pd": 2.87}, "neighbours": {"Y1": "3 Rh (1 at 2.81, 1 at 3.06 and 1 at 3.10 Å), 4 Pd (2 at 2.94 and 2 at 2.96 Å) and 8 Y at 3.65 to 3.74 Å", "Y2": "4 Rh (2 at 2.92 and 2 at 2.93 Å), 3 Pd (1 at 2.95, 1 at 2.99 and 1 at 3.00 Å) and 8 Y (2 at 3.65, 4 at 3.71 and 2 at 3.72 Å)", "Rh": "7 Y at 2.81 to 3.10 Å and 2 Pd at 2.87 Å", "Pd": "2 Rh at 2.87 Å and 7 Y at 2.94 to 3.00 Å"}, "shortest_distances_of_other_pairs_Å": {"Rh–Rh": 3.65, "Pd–Pd": 3.69}, "lowest_mixture_of_other_formulas": [{"formula": "YPd", "space_group": "Cmcm", "share_of_atoms": 0.5, "formation_energy_eV_per_atom": -0.921, "structure_is_from": "the Materials Project"}, {"formula": "YRh", "space_group": "Pm-3m", "share_of_atoms": 0.5, "formation_energy_eV_per_atom": -0.874, "structure_is_from": "the Materials Project"}], "energy_above_that_mixture_meV_per_atom": 20}, "structure": {"cell": {"a": 4.401, "b": 5.593, "c": 7.033}, "sites": [["Y", "2a", 0, 0.1141, 0], ["Y", "2b", 0.5, 0.3942, 0.3616], ["Rh", "2a", 0, 0.4124, 0.6355], ["Pd", "2b", 0.5, 0.1012, 0.7192]], "relaxed_in": "r²SCAN", "before_relaxation": {"source": "a calculated one from the Open Quantum Materials Database", "space_group": "Pmc2_1", "cell": {"a": 4.477, "b": 5.611, "c": 7.006}, "sites": [["Y", "2a", 0, 0.1145, 0], ["Y", "2b", 0.5, 0.3963, 0.362], ["Rh", "2a", 0, 0.4088, 0.636], ["Pd", "2b", 0.5, 0.0961, 0.719]]}}, "notes_on_the_results": {"notes": ["Another structure of this formula, one from Alexandria in space group P4/mmm, lies 6 meV per atom below the crystal. That structure has a formation energy of −0.883 eV per atom and 20.7 Å³ per atom, and is listed with 4 atoms in its primitive cell. On its own mesh of k-points, that structure's gap is zero in r²SCAN.", "No lower state came from starting with parallel spins."]}, "run_times": {"relaxation_and_ground_state": ["The learned potential PET-MAD, first guess at the structure, which DFT may not use (8 atoms): 8 s on 4 vCPUs (AMD EPYC).", "r²SCAN single point, 5 runs (8 atoms): from 18 s (48 k-points, spin-polarised) to 46 s (200 k-points, spin-polarised, light settings) on 4 vCPUs (Intel Xeon), summing to 2.8 min.", "r²SCAN relaxation (8 atoms, 240 k-points, 5 steps): 17 s on 16 vCPUs (Intel Xeon).", "r²SCAN single point with band energies (8 atoms, 240 k-points, bands at 240 k-points): 14 s on 16 vCPUs (Intel Xeon).", "Together these used 20 vCPU-minutes."]}}